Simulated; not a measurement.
{"formula": "MgRhCuAu", "space_group": "Pmmm", "property": "relaxed structure and formation energy", "method": {"name": "r²SCAN", "program": "our DFT code", "known_error": "On alloys and other crystals with few anions or none in our tests, it missed measured formation enthalpies by 0.05 eV per atom and volumes by 1.5% on average. Its competing phases and elements may have used any of our builds. Put on one zero, their energies agreed within 0.13 meV per atom in nine of ten, but about one magnetic run in fifty ended in another state."}, "notes": ["A learned potential took the relaxation's first steps, and DFT finished it. No distortion of lower symmetry was looked for, except any that an order of spins or orbitals brings, so the crystal may be unstable against one.", "The values with spin–orbit coupling rest on a further run, with no atom moved. All the others leave it out. In our tests on six compounds, our DFT code and VASP differed by 0.01 eV per atom on average in the coupling's effect on the formation energy.", "The hull is built from a list of measured and predicted phases of these elements, in the same method. Most of those were relaxed by a learned potential and then loosely by DFT, which in a few left the potential's cell as it was.", "In our tests the cohesive energies of 22 transition metals missed by 0.4 eV per atom on average, and a compound carries its elements' errors in proportion.", "The states at the Fermi level are averaged over about 0.1 eV.", "The formation energy is relative to hcp Mg, fcc Rh, fcc Cu and fcc Au.", "Our list of phases has no other structure of this formula, so none was compared."], "values": {"formation_energy_eV_per_atom": -0.312, "energy_above_hull_meV_per_atom": 15, "cohesive_energy_eV_per_atom": 3.93, "band_gap_eV": 0.0, "states_at_fermi_level_per_eV_per_atom": 0.57, "unenhanced_sommerfeld_coefficient_mJ_per_K2_per_mol_of_atoms": 1.35, "density_g_per_cm3": 11.04, "volume_Å3_per_atom": 14.58, "magnetic_order": "none", "formation_energy_with_spin_orbit_eV_per_atom": -0.323, "band_gap_with_spin_orbit_eV": 0.0, "states_at_fermi_level_with_spin_orbit_per_eV_per_atom": 0.6, "dimensions_of_bonding": 3, "is_polar": false, "nearest_neighbours_Å": {"Cu–Au": 2.68, "Mg–Rh": 2.68}, "neighbours": {"Mg": "4 Rh at 2.68 Å, 4 Au at 2.72 Å and 4 Cu at 2.84 Å [cuboctahedron]", "Rh": "4 Mg at 2.68 Å, 4 Cu at 2.72 Å and 4 Au at 2.84 Å [cuboctahedron]", "Cu": "4 Au at 2.68 Å, 4 Rh at 2.72 Å and 4 Mg at 2.84 Å [cuboctahedron]", "Au": "4 Cu at 2.68 Å, 4 Mg at 2.72 Å and 4 Rh at 2.84 Å [cuboctahedron]"}, "shortest_distances_of_other_pairs_Å": {"Mg–Mg": 3.62, "Rh–Rh": 3.62, "Cu–Cu": 3.62, "Au–Au": 3.62}, "lowest_mixture_of_other_formulas": [{"formula": "Mg2RhAu5", "space_group": "Pbam", "share_of_atoms": 0.317, "formation_energy_eV_per_atom": -0.408, "structure_is_by_analogy": true}, {"formula": "Mg3Rh2Au", "space_group": "Cmmm", "share_of_atoms": 0.311, "formation_energy_eV_per_atom": -0.576, "structure_is_from": "Alexandria"}, {"formula": "Cu", "share_of_atoms": 0.25}, {"formula": "MgRh7", "space_group": "Fm-3m", "share_of_atoms": 0.122, "formation_energy_eV_per_atom": -0.15, "structure_is_from": "Alexandria"}], "energy_above_that_mixture_meV_per_atom": 15}, "structure": {"cell": {"a": 3.619, "b": 3.957, "c": 4.072}, "sites": [["Mg", "1a", 0, 0, 0], ["Rh", "1f", 0.5, 0.5, 0], ["Cu", "1g", 0, 0.5, 0.5], ["Au", "1d", 0.5, 0, 0.5]], "relaxed_in": "r²SCAN", "before_relaxation": {"source": "a calculated one from the Alexandria database", "space_group": "Pmmm", "cell": {"a": 3.661, "b": 4.017, "c": 4.114}, "sites": [["Mg", "1a", 0, 0, 0], ["Rh", "1f", 0.5, 0.5, 0], ["Cu", "1g", 0, 0.5, 0.5], ["Au", "1d", 0.5, 0, 0.5]]}}, "notes_on_the_results": {"notes": ["No lower state came from starting with parallel or opposed spins. The first, coarse run had moments, which died in the relaxation."]}, "run_times": {"relaxation_and_ground_state": ["The learned potential PET-MAD, first guess at the structure, which DFT may not use (4 atoms): 13 s on 4 vCPUs (AMD EPYC).", "Our DFT code, r²SCAN single point, 12 runs: from 6 s (4 atoms, 588 k-points, light settings) to 16 s (8 atoms, 280 k-points, spin-polarised, light settings) on 4 vCPUs (AMD EPYC), summing to 2.0 min.", "Our DFT code, r²SCAN relaxation, 3 runs (4 atoms): from 8 s (640 k-points, spin-polarised, 5 steps) to 15 s (3,432 k-points, 6 steps) on 16 vCPUs (AMD EPYC), summing to 34 s.", "Our DFT code, r²SCAN single point with band energies (4 atoms, 720 k-points, bands at 576 k-points): 11 s on 4 vCPUs (AMD EPYC).", "Our DFT code, r²SCAN single point with density of states (4 atoms, 2,662 k-points): 21 s on 4 vCPUs (AMD EPYC).", "Our DFT code, r²SCAN+SOC single point with density of states (4 atoms, 2,662 k-points): 27 s on 16 vCPUs (AMD EPYC).", "Together these used 27 vCPU-minutes."]}}